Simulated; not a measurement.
{"formula": "BaV12S16", "space_group": "Cm", "property": "band gap", "method": {"name": "HSE06, without phonons or spin–orbit coupling", "program": "dft", "known_error": "In our tests on 44 magnetic insulators of 3d metals, HSE06 missed the measured gap, mostly an edge of absorption, by 0.7 eV on average, and was usually too wide."}, "notes": ["Whether the gap is direct is left open, since the calculated cell is nearly 2 copies of a smaller one, whose bands it folds together.", "HSE06 can open a false gap in a magnetic chalcogenide, pnictide or intermetallic compound of V, Cr, Fe, Co or Ni that is really a metal, or make a real gap far too wide: in one of our tests three times the measured one.", "The remaining notes are on the crystal's structure and ground state.", "r²SCAN can choose the wrong magnetic order, or give one to a crystal that really has none."], "caution": "The crystal's structure or ground state is in some doubt; see the notes after the results.", "values": {"band_gap_eV": 1.35, "gap_type": null, "least_direct_gap_eV": null}, "structure": {"cell": {"a": 18.574, "b": 6.929, "c": 9.349, "beta": 119.55}, "sites": [["Ba", "2a", 0.0006, 0, 0.0023], ["V", "2a", 0.0643, 0, 0.4818], ["V", "2a", 0.1804, 0, 0.8755], ["V", "2a", 0.2579, 0, 0.6469], ["V", "2a", 0.5635, 0, 0.4784], ["V", "2a", 0.6766, 0, 0.8737], ["V", "2a", 0.7554, 0, 0.6407], ["V", "4b", 0.2457, 0.2534, 0.3611], ["V", "4b", 0.3182, 0.2468, 0.1246], ["V", "4b", 0.4359, 0.2494, 0.5146], ["S", "2a", 0.0244, 0, 0.6901], ["S", "2a", 0.1568, 0, 0.359], ["S", "2a", 0.3233, 0, 0.9529], ["S", "2a", 0.3338, 0, 0.3331], ["S", "2a", 0.524, 0, 0.6884], ["S", "2a", 0.6547, 0, 0.3542], ["S", "2a", 0.82, 0, 0.9514], ["S", "2a", 0.8342, 0, 0.3314], ["S", "4b", 0.1658, 0.2496, 0.6671], ["S", "4b", 0.1738, 0.2492, 0.0478], ["S", "4b", 0.3482, 0.251, 0.6509], ["S", "4b", 0.4754, 0.2505, 0.302]], "relaxed_in": "r²SCAN", "starting_structure": "a calculated one from the Materials Project"}, "ground_state": {"method": "r²SCAN", "program": "dft", "energy_above_hull_meV_per_atom": 7, "band_gap_eV": 0.36, "magnetic_order": "ferrimagnetic"}, "notes_on_the_results": {"notes": ["The remaining notes are on the crystal's structure and ground state.", "Its opposed V moments are equal, as in an antiferromagnet, and it counts as ferrimagnetic only because no symmetry relates their sites.", "In its magnetic order, a distortion strains the crystal by up to 0.5% and shifts atoms by up to 0.03 Å, which is averaged out in the structure that is given."]}, "run_times": {"this_property": ["HSE06 single point with band energies (29 atoms, 18 k-points, bands at 6 k-points, spin-polarised): 2.8 min on 32 vCPUs (AMD EPYC)."]}}